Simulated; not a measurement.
{"series": "Crystals in Pnma with 4 Au and 4+4 X in the primitive cell: Hall coefficients", "what_changes": "the element X, and at times its site or the structure's type", "about": "These values are gathered from the members' own records, and the series may have further members that aren't given here. A pair of members is compared in the methods that have both. The methods disagree on it if two put it in opposite orders, each by more than any stated margin, and it's otherwise too close to tell if one is within that margin. Signs are counted likewise. A percentage is null where the mean size is within the margin. Agreement between methods doesn't show that they're right.", "quantities": [{"quantity": "the mean weak-field Hall coefficient at 295 K, for equal mean free paths, in 1e-10 m³/C", "methods_and_checks": ["Plane-wave PAW DFT, on perfect crystals at zero pressure, some of which may really be disordered, or stable only at another pressure or temperature. The main method is r²SCAN. Every method takes the main one's 0 K lattice. The transport is semiclassical, and the scattering isn't calculated: all states are assumed to have equal paths. The mean is a third of the Hall tensor's trace, and is negative for electrons. Our Hall coefficients missed their lab check, which was fixed beforehand for equal paths. In 15 nonmagnetic compounds at room temperature, two of them silicides and none an aluminide, the main method's differed from the measured ones by a median 59%, with one sign wrong, and 5 of 14 elements' signs were wrong too. For equal times the compounds' differed by 57%, with no sign wrong. With the phonons' own scattering they differed by 39%, with no sign wrong, in the 14 that gave a value. Most of the measurements are of films or were read off figures, and three doubtful ones were left out. Other studies of three of our worst misses, which we looked for only afterwards, differ from those used by up to tenfold and lie nearer to ours, so these figures may overstate our errors up to twofold."], "members": [{"member": "Mg2Au (Pnma)", "note": "For a field along at least one axis, the Hall coefficient's sign depends on the scattering. In r²SCAN its bands' parts of the mean Hall coefficient for equal paths nearly cancel, so unequal scattering could change even its sign.", "r²SCAN": 0.384, "PBEsol": 0.428, "LAK": 0.394, "HSE06": 0.377, "r²SCAN with spin–orbit coupling": 0.816}, {"member": "La2Au (Pnma)", "note": "In HSE06 the program warned of a possible lower state, with a gap or unpaired spins, though true metals can get that warning too. None was searched for. For a field along at least one axis, the Hall coefficient's sign depends on the scattering. In r²SCAN its ρλ differs 2.2-fold between directions, so a polycrystal's Hall coefficient can lie far from this mean.", "r²SCAN": 2.26, "PBEsol": 2.17, "LAK": 2.4, "HSE06": 2.87, "r²SCAN with spin–orbit coupling": 3.4}, {"member": "Lu2Au (Pnma)", "note": "In HSE06 the program warned of a possible lower state, with a gap or unpaired spins, though true metals can get that warning too. None was searched for. The mean Hall coefficient's sign depends on the scattering: r²SCAN's for equal paths is the opposite of that for equal times, and so may be wrong. In r²SCAN its bands' parts of the mean Hall coefficient for equal paths nearly cancel, so unequal scattering could change even its sign.", "r²SCAN": 0.543, "PBEsol": 2.4, "LAK": -1.2, "HSE06": -2.47, "r²SCAN with spin–orbit coupling": -1.92}], "agreement": {"margin": 0.05, "all methods": {"on_each_member's_sign": {"agree": 2, "disagree": 1}, "on_each_pair's_order": {"agree": 1, "disagree": 2}}, "PBEsol against r²SCAN": {"on_each_member's_sign": {"agree": 3, "disagree": 0}, "on_each_pair's_order": {"agree": 2, "disagree": 1}, "mean_difference": 0.604, "mean_absolute_difference_as_percent_of_the_mean_size": 62.5, "mean_absolute_difference_in_changes_between_members_as_percent_of_their_mean_size": 103.8}, "LAK against r²SCAN": {"on_each_member's_sign": {"agree": 2, "disagree": 1}, "on_each_pair's_order": {"agree": 2, "disagree": 1}, "mean_difference": -0.531, "mean_absolute_difference_as_percent_of_the_mean_size": 59.4, "mean_absolute_difference_in_changes_between_members_as_percent_of_their_mean_size": 100.4}, "HSE06 against r²SCAN": {"on_each_member's_sign": {"agree": 2, "disagree": 1}, "on_each_pair's_order": {"agree": 2, "disagree": 1}, "mean_difference": -0.803, "mean_absolute_difference_as_percent_of_the_mean_size": 113.9, "mean_absolute_difference_in_changes_between_members_as_percent_of_their_mean_size": 193.1}, "r²SCAN with spin–orbit coupling against r²SCAN": {"on_each_member's_sign": {"agree": 2, "disagree": 1}, "on_each_pair's_order": {"agree": 2, "disagree": 1}, "mean_difference": -0.297, "mean_absolute_difference_as_percent_of_the_mean_size": 126.6, "mean_absolute_difference_in_changes_between_members_as_percent_of_their_mean_size": 192.1}}}, {"quantity": "the mean weak-field Hall coefficient at 295 K, for equal relaxation times, in 1e-10 m³/C", "methods_and_checks": ["Plane-wave PAW DFT, on perfect crystals at zero pressure, some of which may really be disordered, or stable only at another pressure or temperature. The main method is r²SCAN. Every method takes the main one's 0 K lattice. The transport is semiclassical, and the scattering isn't calculated: all states are assumed to have equal times. The mean is a third of the Hall tensor's trace, and is negative for electrons. Our Hall coefficients missed their lab check, which was fixed beforehand for equal paths. In 15 nonmagnetic compounds at room temperature, two of them silicides and none an aluminide, the main method's differed from the measured ones by a median 59%, with one sign wrong, and 5 of 14 elements' signs were wrong too. For equal times the compounds' differed by 57%, with no sign wrong. With the phonons' own scattering they differed by 39%, with no sign wrong, in the 14 that gave a value. Most of the measurements are of films or were read off figures, and three doubtful ones were left out. Other studies of three of our worst misses, which we looked for only afterwards, differ from those used by up to tenfold and lie nearer to ours, so these figures may overstate our errors up to twofold."], "members": [{"member": "Mg2Au (Pnma)", "note": "For a field along at least one axis, the Hall coefficient's sign depends on the scattering. In r²SCAN its bands' parts of the mean Hall coefficient for equal paths nearly cancel, so unequal scattering could change even its sign.", "r²SCAN": 0.592, "PBEsol": 0.612, "LAK": 0.568, "HSE06": 0.489, "r²SCAN with spin–orbit coupling": 0.773}, {"member": "La2Au (Pnma)", "note": "In HSE06 the program warned of a possible lower state, with a gap or unpaired spins, though true metals can get that warning too. None was searched for. For a field along at least one axis, the Hall coefficient's sign depends on the scattering. In r²SCAN its ρλ differs 2.2-fold between directions, so a polycrystal's Hall coefficient can lie far from this mean.", "r²SCAN": 2.85, "PBEsol": 2.18, "LAK": 2.82, "HSE06": 3.19, "r²SCAN with spin–orbit coupling": 4.86}, {"member": "Lu2Au (Pnma)", "note": "In HSE06 the program warned of a possible lower state, with a gap or unpaired spins, though true metals can get that warning too. None was searched for. The mean Hall coefficient's sign depends on the scattering: r²SCAN's for equal paths is the opposite of that for equal times, and so may be wrong. In r²SCAN its bands' parts of the mean Hall coefficient for equal paths nearly cancel, so unequal scattering could change even its sign.", "r²SCAN": -0.336, "PBEsol": 1.89, "LAK": -1.82, "HSE06": -2.65, "r²SCAN with spin–orbit coupling": 0.49}], "agreement": {"margin": 0.05, "all methods": {"on_each_member's_sign": {"agree": 2, "disagree": 1}, "on_each_pair's_order": {"agree": 2, "disagree": 1}}, "PBEsol against r²SCAN": {"on_each_member's_sign": {"agree": 2, "disagree": 1}, "on_each_pair's_order": {"agree": 2, "disagree": 1}, "mean_difference": 0.525, "mean_absolute_difference_as_percent_of_the_mean_size": 77.2, "mean_absolute_difference_in_changes_between_members_as_percent_of_their_mean_size": 90.9}, "LAK against r²SCAN": {"on_each_member's_sign": {"agree": 3, "disagree": 0}, "on_each_pair's_order": {"agree": 3, "disagree": 0}, "mean_difference": -0.513, "mean_absolute_difference_as_percent_of_the_mean_size": 40.7, "mean_absolute_difference_in_changes_between_members_as_percent_of_their_mean_size": 45.8}, "HSE06 against r²SCAN": {"on_each_member's_sign": {"agree": 3, "disagree": 0}, "on_each_pair's_order": {"agree": 3, "disagree": 0}, "mean_difference": -0.692, "mean_absolute_difference_as_percent_of_the_mean_size": 73.0, "mean_absolute_difference_in_changes_between_members_as_percent_of_their_mean_size": 83.3}, "r²SCAN with spin–orbit coupling against r²SCAN": {"on_each_member's_sign": {"agree": 2, "disagree": 1}, "on_each_pair's_order": {"agree": 3, "disagree": 0}, "mean_difference": 1.01, "mean_absolute_difference_as_percent_of_the_mean_size": 79.9, "mean_absolute_difference_in_changes_between_members_as_percent_of_their_mean_size": 57.4}}}, {"quantity": "the transverse magnetoresistance at 295 K, in 10 T and for a path of 10 nm, in %", "methods_and_checks": ["Plane-wave PAW DFT, on perfect crystals at zero pressure, some of which may really be disordered, or stable only at another pressure or temperature. The main method is r²SCAN. Every method takes the main one's 0 K lattice. The transport is semiclassical, and the scattering isn't calculated: all states are assumed to have equal paths. It's a mean over three axes at right angles, and has no lab check."], "members": [{"member": "Mg2Au (Pnma)", "r²SCAN": 4.0, "PBEsol": 4.1, "LAK": 4.0, "HSE06": 4.1, "r²SCAN with spin–orbit coupling": 4.5}, {"member": "La2Au (Pnma)", "note": "In HSE06 the program warned of a possible lower state, with a gap or unpaired spins, though true metals can get that warning too. None was searched for.", "r²SCAN": 2.5, "PBEsol": 3.0, "LAK": 2.3, "HSE06": 2.1, "r²SCAN with spin–orbit coupling": 2.8}, {"member": "Lu2Au (Pnma)", "note": "In HSE06 the program warned of a possible lower state, with a gap or unpaired spins, though true metals can get that warning too. None was searched for.", "r²SCAN": 3.4, "PBEsol": 3.4, "LAK": 3.3, "HSE06": 3.3, "r²SCAN with spin–orbit coupling": 2.9}], "agreement": {"margin": 0.01, "all methods": {"on_each_member's_sign": {"agree": 3, "disagree": 0}, "on_each_pair's_order": {"agree": 3, "disagree": 0}}, "PBEsol against r²SCAN": {"on_each_member's_sign": {"agree": 3, "disagree": 0}, "on_each_pair's_order": {"agree": 3, "disagree": 0}, "mean_difference": 0.2, "mean_absolute_difference_as_percent_of_the_mean_size": 6.1, "mean_absolute_difference_in_changes_between_members_as_percent_of_their_mean_size": 33.3}, "LAK against r²SCAN": {"on_each_member's_sign": {"agree": 3, "disagree": 0}, "on_each_pair's_order": {"agree": 3, "disagree": 0}, "mean_difference": -0.1, "mean_absolute_difference_as_percent_of_the_mean_size": 3.0, "mean_absolute_difference_in_changes_between_members_as_percent_of_their_mean_size": 13.3}, "HSE06 against r²SCAN": {"on_each_member's_sign": {"agree": 3, "disagree": 0}, "on_each_pair's_order": {"agree": 3, "disagree": 0}, "mean_difference": -0.133, "mean_absolute_difference_as_percent_of_the_mean_size": 6.1, "mean_absolute_difference_in_changes_between_members_as_percent_of_their_mean_size": 33.3}, "r²SCAN with spin–orbit coupling against r²SCAN": {"on_each_member's_sign": {"agree": 3, "disagree": 0}, "on_each_pair's_order": {"agree": 3, "disagree": 0}, "mean_difference": 0.1, "mean_absolute_difference_as_percent_of_the_mean_size": 13.1, "mean_absolute_difference_in_changes_between_members_as_percent_of_their_mean_size": 66.7}}}]}